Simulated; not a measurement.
{"formula": "Ca7Sb3N2", "space_group": "I4/mmm", "property": "Mössbauer parameters", "of": {"nucleus": "121Sb"}, "method": {"name": "r²SCAN+rVV10", "program": "dft", "known_error": "In our tests its isomer shifts missed 16 measured ones by 0.5 mm/s on average, and its quadrupole couplings missed 83 measured ones of various elements, three of them Sb's, by 10% in the median."}, "notes": ["The parameters are for atoms at rest. Velocities are for the γ ray of 37.13 keV. The coupling is eQVzz, for the ground level's tabulated quadrupole moment Q of −543 mb (Stone, IAEA, INDC(NDS)-0833, 2021). A site's number counts its element's sites in the structure's order.", "The isomer shift is against InSb, from the density at the nucleus by a straight line that is fitted to the measured shifts of 16 sites. In our tests that line put InSb itself at +0.47 mm/s, and not at zero. How well it ranks similar crystals hasn't been tested.", "Spin–orbit coupling is left out, which can move the gradients at and beside Sb. In our tests it moved some heavy elements' by next to nothing, and Bi's in Bi₂Se₃ by over half."], "caution": "Some of these results are doubtful; see the notes after them.", "structure": {"cell": {"a": 4.789, "c": 25.586}, "sites": [["Ca", "2a", 0, 0, 0], ["Ca", "4e", 0, 0, 0.1936], ["Ca", "8g", 0, 0.5, 0.0956], ["Sb", "2b", 0, 0, 0.5], ["Sb", "4e", 0, 0, 0.3185], ["N", "4e", 0, 0, 0.0952]], "relaxed_in": "r²SCAN+rVV10", "starting_structure": "a calculated one from the Alexandria database"}, "values": {"sites": {"Sb1": {"isomer_shift_mm_per_s": 1.64, "quadrupole_coupling_mm_per_s": -0.72, "Vzz_1e21_V_per_m2": 1.64, "asymmetry": 0, "Vzz_axis": "along c"}, "Sb2": {"isomer_shift_mm_per_s": 1.36, "quadrupole_coupling_mm_per_s": 2.42, "Vzz_1e21_V_per_m2": -5.53, "asymmetry": 0, "Vzz_axis": "along c (towards a neighbouring Ca)"}}, "mean_isomer_shift_mm_per_s": 1.45}, "ground_state": {"method": "r²SCAN+rVV10", "program": "dft", "energy_above_hull_meV_per_atom": 29, "magnetic_order": "none"}, "notes_on_the_results": {"notes": ["At Sb1, a coarser mesh of k-points changes the quadrupole coupling by 0.08 mm/s.", "By Löwdin's projections, Sb1's valence shell holds 1.55 s and 4.15 p electrons, of which the p orbital along the axis of Vzz holds 1.36 electrons, and the two across it 1.39 each on average; Sb2's valence shell holds 1.58 s and 4.17 p electrons, of which the p orbital along the axis of Vzz holds 1.42 electrons, and the two across it 1.38 each on average. These counts move charge from anions to cations, so they compare only between sites with like neighbours, and to about 0.03 electron. In our tests an imbalance of under 0.2 electron followed the gradient poorly. In a few test crystals an s electron was worth about −19 mm/s of shift, and a p electron +1."]}, "run_times": {"this_property": ["r²SCAN+rVV10 single point with electric field gradients (12 atoms, 675 k-points): 12 s on 16 vCPUs (AMD EPYC).", "r²SCAN+rVV10 single point with electric field gradients (12 atoms, 288 k-points): 26 s on 4 vCPUs (AMD EPYC).", "r²SCAN+rVV10 single point (12 atoms, 288 k-points): 32 s on 4 vCPUs (AMD EPYC).", "Together these used 7.1 vCPU-minutes."]}}